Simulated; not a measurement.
{"formula": "GeSe", "space_group": "Pnma", "property": "a dopant's or impurity's charge states, levels and formation energy", "of": {"defect": "interstitial Ag"}, "series": ["Guests between the atoms in GeSe (Pnma)", "Ag between the atoms in different crystals"], "results": {"r²SCAN+rVV10": {"method": {"name": "r²SCAN+rVV10 supercell at one k-point, searched from several starting structures in PBEsol, with more supplied afterwards, corrected for its size, and set against HSE06's band edges, with the energies of the states that are stable or nearly so from a larger supercell of 96 atoms at four k-points", "program": "VASP 6.6.1 for the supercells and the alignment of the band edges, and our DFT code for the host's permittivities, gap in HSE06 and competing phases, with our own scripts for the search, the relaxations and the size correction", "known_error": "As it's run here, against 10 measured levels of interstitials (all in Si or Ge), this method was 0.08 eV off on average, or 7% of the gap (18% at worst), where guessing mid-gap is 27% off. Any that it didn't find in the gap (2) count as at its edge. That passed our mark. As it's run here, against 33 measured levels of 4d and 5d metals on a site (21 in Si or Ge), this method was 0.18 eV off on average, or 14% of the gap (35% at worst), and mostly too high, where guessing mid-gap is 26% off. Any that it didn't find in the gap (5) count as at its edge. That passed our mark. The tests of the method as it's run here weren't blind: the calculation, and our rules for which values count, were refined after results on those cases had been seen, though nothing was fitted to them. Formation energies were checked only for 8 interstitial 3d metals in Si, and were 0.43 eV (16%) from measured ones on average, and mostly too low.", "formation_energies": "They are VASP's, all lowered by 0.02 eV, which is our DFT code's difference from it on single points at a charge of +1, each with its own elements. That is because VASP's PAW files here are lighter."}, "values": {"host_band_gap_in_HSE06_eV": 1.36, "stable_charges": [1, -1], "transition_levels": [{"charges": "+1/-1", "above_valence_band_eV": 0.89, "below_conduction_band_eV": 0.47}], "formation_energy_with_fermi_level_at_valence_band_top_eV": {"+1": 0.55, "0": 1.65, "-1": 2.33}, "formation_energy_with_fermi_level_in_mid_gap_eV": 1.22, "growth_for_these_energies": {"chemical_potentials_from_elements_at_0_K_eV": {"Ag": 0.0}}}, "bader_charges": {"method": "Bader's partition of r²SCAN+rVV10's density in our DFT code, on VASP's structures and spins, in units of e. They are usually much smaller than formal charges.", "by_the_cell's_charge": {"+1": {"guest": 0.22, "nearest_neighbours": [{"element": "Ge", "count": 3, "mean_charge": 0.69, "in_the_perfect_crystal": 0.69}, {"element": "Se", "count": 3, "mean_charge": -0.67, "in_the_perfect_crystal": -0.69}]}, "−1": {"guest": 0.21, "nearest_neighbours": [{"element": "Ge", "count": 1, "mean_charge": 0.47, "in_the_perfect_crystal": 0.69}, {"element": "Se", "count": 3, "mean_charge": -0.7, "in_the_perfect_crystal": -0.69}]}}}, "second_code": {"method": "Our DFT code repeated the stable states in r²SCAN+rVV10 as single points on VASP's structures and spins, with its own PAW files and its own energies of the elements. It then searched each for a lower electronic state, with the spin free and the atoms held. The structures, the band edges, any change in a larger supercell and any hydrogen-like estimate are taken from the first calculation, so those aren't checked.", "levels_above_valence_band": {"(+1/−1)": {"VASP_eV": 0.89, "dft_eV": 0.91, "difference_as_percent_of_the_gap": 1.5}}, "formation_energy_from_the_elements_in_mid_gap": {"VASP_eV": 1.25, "dft_eV": 1.22, "difference_as_percent": -1.8}, "search_by_charge": {"+1": "It found no state more than 0.05 eV lower.", "−1": "It found no state more than 0.05 eV lower."}}}, "HSE06": {"method": {"name": "HSE06 supercell at one k-point, with the atoms relaxed from where r²SCAN+rVV10 left them after a search in PBEsol, and from the structures that were supplied afterwards, and corrected for its size, with r²SCAN+rVV10's changes of energy in a larger supercell of 96 atoms at four k-points", "program": "Our DFT code, after the semilocal runs in VASP 6.6.1, with our own scripts for the search, the relaxations and the size correction", "known_error": "As it's run here, against 9 measured levels of interstitials (all in Si or Ge), this method was 0.13 eV off on average, or 12% of the gap (28% at worst), where guessing mid-gap is 26% off. Any that it didn't find in the gap (2) count as at its edge. That missed our pass mark, since it lacked over a fifth of the levels. It gave no value for 1 more. As it's run here, against 33 measured levels of 4d and 5d metals on a site (21 in Si or Ge), this method was 0.12 eV off on average, or 10% of the gap (32% at worst), and mostly too high, where guessing mid-gap is 26% off. Any that it didn't find in the gap (6) count as at its edge. That passed our mark. The tests of the method as it's run here weren't blind: the calculation, and our rules for which values count, were refined after results on those cases had been seen, though nothing was fitted to them."}, "values": {"host_band_gap_eV": 1.37, "stable_charges": [1, -1], "transition_levels": [{"charges": "+1/-1", "above_valence_band_eV": 0.94, "below_conduction_band_eV": 0.42}]}}, "DD-RSH-CAM": {"method": {"name": "DD-RSH-CAM supercell at one k-point, with the atoms relaxed from where r²SCAN+rVV10 left them after a search in PBEsol, and from the structures that were supplied afterwards, and corrected for its size, with r²SCAN+rVV10's changes of energy in a larger supercell of 96 atoms at four k-points", "program": "Our DFT code, after the semilocal runs in VASP 6.6.1, with our own scripts for the search, the relaxations and the size correction", "known_error": "As it's run here, against 9 measured levels of interstitials (all in Si or Ge), this method was 0.23 eV off on average, or 20% of the gap (54% at worst), and mostly too high, where guessing mid-gap is 26% off. Any that it didn't find in the gap (2) count as at its edge. That missed our pass mark, since it lacked over a fifth of the levels. It gave no value for 1 more. As it's run here, against 31 measured levels of 4d and 5d metals on a site (21 in Si or Ge), this method was 0.17 eV off on average, or 13% of the gap (32% at worst), and mostly too high, where guessing mid-gap is 25% off. Any that it didn't find in the gap (6) count as at its edge. That passed our mark. It gave no value for 2 more. The tests of the method as it's run here weren't blind: the calculation, and our rules for which values count, were refined after results on those cases had been seen, though nothing was fitted to them."}, "values": {"host_band_gap_eV": 1.31, "stable_charges": [1, -1], "transition_levels": [{"charges": "+1/-1", "above_valence_band_eV": 0.92, "below_conduction_band_eV": 0.38}]}}}, "formation_energy_from_the_elements_in_mid_gap": {"about": "The guest comes from its element at 0 K, and any atom that it replaces returns to its own, so no compound limits their chemical potentials. The Fermi level is in the middle of HSE06's gap, and each method has its own lowest charge there. The elements have r²SCAN's structures and magnetic orders in each method, but for weak moments and moves worth under 0.05 eV, and any change that r²SCAN found in a larger supercell is added in each. Unless it's noted otherwise, the r²SCAN and rev-vdW-DF2 values are VASP's, shifted by our DFT code's difference from it on single points in r²SCAN. The HSE06 value comes from the same code and supercells as its levels, with no dispersion forces. The rev-vdW-DF2 value comes from single points in VASP on r²SCAN's structures and spins, at each charge within 0.5 eV of the lowest in r²SCAN. HSE06's and rev-vdW-DF2's formation energies haven't been checked against measurements.", "r²SCAN+rVV10": {"program": "VASP, shifted towards our DFT code", "charge": 1, "energy_eV": 1.22}, "HSE06": {"program": "our DFT code", "charge": 1, "energy_eV": 1.12, "by_charge_with_fermi_level_at_valence_band_top_eV": {"+1": 0.43, "−1": 2.32}}, "rev-vdW-DF2": {"program": "VASP, shifted towards our DFT code", "charge": 1, "energy_eV": 1.23}, "agreement": {"on_the_sign": "they agree", "spread_eV": 0.11, "spread_as_percent_of_the_mean_size": 9}}, "explaining_quantities": {"about": "These are for the first supercell, and the charges that came out stable, except those whose energy is only an estimate. Each functional relaxes from the last one's structure, and stops once it's predicted to gain under 8 meV more (16 in r²SCAN, after its first step), so distances may be a few hundredths of an Å off its own minimum, or still the last one's. One k-point can split bonds that should be equal, by as much as 6% for a soft centre in a narrow gap, and so a splitting of that size doesn't show a real distortion. A guest's move off its site may be false too. Orbitals are Kohn–Sham ones at the supercell's one k-point, which misses the band edges, and count from that functional's own valence-band top with no correction for the cell's charge, so they aren't transition levels. The nearest atoms needn't all be bonded.", "host_band_edges_on_r²SCAN+rVV10's_structure_with_the_mean_potentials_aligned": {"r²SCAN+rVV10": {"valence_band_top_eV": 0.0, "conduction_band_bottom_eV": 1.02}, "HSE06": {"valence_band_top_eV": -0.15, "conduction_band_bottom_eV": 1.21}}, "host_static_permittivity_in_r²SCAN_principal_values": [16.9, 17.6, 22.3], "r²SCAN+rVV10": {"moments_and_shares": "within VASP's atomic spheres", "by_charge": {"+1": {"nearest_atoms_Å": {"Ge": [2.83, 2.84], "Se": [2.64, 2.65, 2.72]}, "largest_move_of_a_host_atom_Å": 0.46, "the_cell's_moment_μB": 0, "highest_filled_orbital": {"eV": -0.11, "percent_on_the_guest": 5}, "lowest_empty_orbital": {"eV": 1.26, "percent_on_the_guest": 7}}, "-1": {"nearest_atoms_Å": {"Se": [2.52, 2.75, 2.75]}, "largest_move_of_a_host_atom_Å": 2.19, "the_cell's_moment_μB": 0, "highest_filled_orbital": {"eV": 0.02, "percent_on_the_guest": 6}, "lowest_empty_orbital": {"eV": 1.28, "percent_on_the_guest": 1}}}}, "HSE06": {"moments_and_shares": "Hirshfeld's and Voronoi's, in our DFT code", "by_charge": {"+1": {"nearest_atoms_Å": {"Ge": [2.86, 2.86], "Se": [2.65, 2.66, 2.72]}, "largest_move_of_a_host_atom_Å": 0.45, "the_cell's_moment_μB": 0, "highest_filled_orbital": {"eV": -0.12, "percent_on_the_guest": 3}, "lowest_empty_orbital": {"eV": 1.65, "percent_on_the_guest": 5}}, "-1": {"nearest_atoms_Å": {"Se": [2.53, 2.76, 2.76]}, "largest_move_of_a_host_atom_Å": 2.2, "the_cell's_moment_μB": 0, "highest_filled_orbital": {"eV": 0.02, "percent_on_the_guest": 4}, "lowest_empty_orbital": {"eV": 1.65, "percent_on_the_guest": 0}}}}, "DD-RSH-CAM": {"moments_and_shares": "Hirshfeld's and Voronoi's, in our DFT code", "by_charge": {"+1": {"nearest_atoms_Å": {"Ge": [2.86, 2.87], "Se": [2.66, 2.67, 2.73]}, "largest_move_of_a_host_atom_Å": 0.46, "the_cell's_moment_μB": 0, "highest_filled_orbital": {"eV": -0.12, "percent_on_the_guest": 2}, "lowest_empty_orbital": {"eV": 1.61, "percent_on_the_guest": 4}}, "-1": {"nearest_atoms_Å": {"Se": [2.54, 2.77, 2.78]}, "largest_move_of_a_host_atom_Å": 2.2, "the_cell's_moment_μB": 0, "highest_filled_orbital": {"eV": 0.03, "percent_on_the_guest": 3}, "lowest_empty_orbital": {"eV": 1.59, "percent_on_the_guest": 0}}}}}, "structure": {"host": {"relaxed_in": "r²SCAN+rVV10", "relaxed_by": "our DFT code", "cell": {"a": 10.967, "b": 3.797, "c": 4.549}, "sites": [["Ge", "4c", 0.1245, 0.25, 0.1161], ["Se", "4c", 0.3517, 0.25, 0.9891]], "starting_structure": "a measured one from the Crystallography Open Database"}, "defect_in_r²SCAN+rVV10": {"supercell_vectors_Å": [[0.0, -3.797, -9.098], [0.0, -11.391, 0.0], [-10.967, 0.0, -4.549]], "the_16_nearest_atoms_from_the_guest_by_charge_Å": {"+1": [["Ge", -1.23, 0.1, 2.11], ["Se", -1.47, -1.83, -1.21], ["Se", 2.5, 0.0, -0.89], ["Se", -1.44, 1.98, -1.17], ["Ge", 1.96, 1.88, 0.8], ["Ge", 1.93, -1.93, 0.77], ["Ge", -1.13, 0.09, -2.9], ["Se", -3.58, 0.05, 1.28], ["Se", 2.04, 0.0, 3.6], ["Ge", -0.93, -3.67, 1.8], ["Se", -1.38, -1.85, 3.58], ["Ge", -3.91, -1.86, -0.41], ["Se", -1.43, 2.03, 3.61], ["Ge", -0.94, 3.86, 1.84], ["Ge", -3.9, 1.95, -0.44], ["Se", 2.08, 3.77, -0.91]], "-1": [["Ge", 1.37, -1.18, 1.64], ["Se", -0.44, 1.89, -1.61], ["Se", -2.58, -0.22, 0.92], ["Se", -0.47, -2.21, -1.58], ["Se", 2.9, -0.24, -1.62], ["Ge", 2.56, 1.76, 1.54], ["Ge", 0.0, 3.58, 0.18], ["Se", -0.42, 1.67, 3.26], ["Se", -0.43, -2.07, 3.24], ["Ge", -2.9, 1.74, -2.08], ["Ge", -0.2, -3.99, 0.13], ["Ge", -2.9, -2.17, -2.05], ["Ge", -0.1, -0.21, -4.19], ["Ge", -2.91, 1.68, 2.62], ["Ge", 2.65, -3.23, 0.97], ["Se", 3.03, -0.16, 3.07]]}}}, "notes": {"on all the methods": ["Charges from +3 to −1 were calculated, in a supercell of 48 atoms whose images lie 9.9 Å apart. There, at one mean-value k-point, away from Γ, VASP relaxed 113 defect structures with PBEsol, and then, with r²SCAN+rVV10, the best at each charge that the defect held. A relaxation stops, often at its first step in the second functional, once it is predicted to gain under 4 meV more in the first or 8 meV in the second (16 after its first step), and that gain is counted. One that runs out of steps may have up to 50 meV left. The size correction (after Kumagai and Oba) uses a static permittivity of 17 to 22 by axis. Of the structures in PBEsol, 84 began from random places, at charges of +3, +1, 0 and −1, and 23 of these came to no usable end. An earlier best structure at each such charge was also relaxed further in PBEsol, towards a tolerance of 0.2 meV. Where PBEsol left other forms near the best there, the lowest few were relaxed in r²SCAN+rVV10 too. Last, four in PBEsol began from the best structure of a nearby charge. That stage, with its finds carried to nearby charges, lowered the first supercell's own state by 0.11 eV at −1. Since the first supercell's size can decide between close structures, four more of them, at charges of +1 and −1, were relaxed in r²SCAN+rVV10 in a larger one too. No clearly lower state came of that. After all that, one more structure was supplied, since other runs of ours suggested a lower state or a further stable charge. At −1 there was one that we had reached by relaxations, at this charge or others, from a starting structure with the guest in a host atom's place and that atom beside it. That one was relaxed in r²SCAN+rVV10 in the first supercell and, if it was sound there, in the larger one, which decides. That lowered r²SCAN+rVV10's own state by 0.17 eV at −1. Each form that we had reached so was also tried in PBEsol at any nearby charge where it seemed promising, and only the best were supplied.", "But for what was supplied, only its likeliest places and some random ones were calculated, so a lower one may have been missed.", "A guest that takes a host atom's site, and leaves that atom between the others, can count as this defect too, but the search often misses such forms. The values aren't compared with those of the two as separate defects, which may cost less.", "At a charge of −1 it has in effect taken one Ge's site in the first supercell, so the atom without a site is the host's.", "Only the nearest neighbours are listed, so longer bonds may be left out.", "Every value leaves out spin–orbit coupling, which in r²SCAN+rVV10 narrows the host's gap by 0.02 eV (2%).", "The host was relaxed with its symmetry kept. On a coarser k-mesh that both codes took, VASP's gap with the supercell's PAW files differs from our DFT code's in HSE06 by −0.004 eV (−0.3%), and in DD-RSH-CAM by +0.037 eV (+2.8%).", "DD-RSH-CAM's share of exact exchange comes from the electronic permittivity in r²SCAN, and wasn't made self-consistent. Fitted to the screening in the random-phase approximation on r²SCAN's bands, its inverse range is 1.23 Å⁻¹.", "The search can still miss a lower structure. In 91 settled defects of a random sample, twelve further random starting structures at each charge that they held lowered the least energy at some Fermi level by over 0.1 eV in 11, in r²SCAN's first supercell. The median of those falls was 0.4 eV (17% of the gap), and the largest 1.9 eV. Counting unstable charges too, 27 of 424 states fell by over 0.1 eV. This record's search had one more round than was tested there, and how often that still misses a structure wasn't measured.", "At a charge of −1, the search's last stage replaced its earlier state, for a gain of under 0.5 eV. That earlier state could still be the lower in a larger supercell or a hybrid.", "To scale any error here, 0.1 eV is 7.4% of this crystal's gap in HSE06. The tests and other runs of ours that the methods' notes cite mostly used earlier builds of the programs."], "on r²SCAN+rVV10": ["Aligned by the mean electrostatic potential, HSE06's valence-band top lies 0.15 eV below r²SCAN+rVV10's, and its conduction-band bottom 0.19 eV above r²SCAN+rVV10's, whose gap is 1.02 eV with the supercell's settings. Unless it is said below, a deep level stays put while those edges move, so its depth changes by that edge's shift.", "With r²SCAN+rVV10, VASP also relaxed the states that are stable or nearly so in a larger supercell, of 96 atoms whose images lie 14.2 Å apart, and corrected them likewise. That changed their energies by −0.01 eV at +1, +0.01 eV at 0 and +0.15 eV at −1. In that cell they and the perfect crystal were last relaxed with four k-points in place of one, which by itself changed their energies by up to 0.01 eV. The results include those changes, while the structures and the relaxation that follows a capture are the first cell's. Any other charge takes the change of the nearest one that was repeated. Counting from the valence-band top, the first cell alone gave (+1/−1) at 0.81 eV.", "The level (+1/−1) takes more than one electron at once (negative U), and there the charge 0 lies 0.21 eV higher.", "At a charge of −1 the defect can capture a hole from the valence-band top, which frees 0.68 eV. Its luminescence isn't settled, since with the atoms held the charge of 0 didn't stay on the defect, so these numbers are only for information. The atoms then rearrange, by 27.3 amu^½ Å in mass-weighted distance, and give 0.33 eV to phonons, so the emission peaks at 0.35 eV. Of that relaxation, 0.02 eV is the correction for the cell's size, mostly for the ions' polarisation beyond it. The motion and its forces are only those within the cell. An atom moves by 1.5 Å or more, even to the nearest copy of the final structure. Any error in HSE06's gap passes into these energies. So this capture's relaxation may include a step from one well to another, which one pair of parabolas doesn't describe, and no phonon energy, Huang–Rhys factor, barrier or width is given. This capture is at the level (0/−1), 0.68 eV above the valence-band top and 0.68 eV below the conduction-band bottom. That isn't among the levels above, since the state at a charge of 0 misses being stable by 0.21 eV where it comes nearest. In that state, with one unpaired electron and 32% of the atoms' spin on one Ge, it has 3 Ge at 2.46 to 2.91 Å and 2 Se at 2.62 to 2.68 Å, and one Ge atom has moved 0.9 Å away from it. The guest has a host atom's site at a charge of −1 but not at 0, so the zero-phonon line and any relaxation energy include that rearrangement, which a capture may not bring about.", "At a charge of +3 and −1 at least one starting structure didn't settle, or moved atoms too far out for this cell, and is left out. Where Ag has a partly filled d or f shell, its levels are less sure, since r²SCAN misplaces such a shell.", "At a charge of +3, where it isn't stable, the last carriers may be the band's own, which only so small a cell holds near the defect.", "The formation energies count from the elements at 0 K, and not from a real growth, since a compound that limits that is held out so that predictions can be checked on it. So they don't tell how readily the defect forms, and may be below zero."], "on HSE06": ["Our DFT code then relaxed the perfect cell and five of the defect's structures in HSE06, on the same lattice but without dispersion forces. The perfect cell's atoms moved by up to 0.01 Å, which gained 0.01 eV, and the defect's structures were given the same moves beforehand. The valence-band top and the gap of 1.37 eV are HSE06's by our DFT code for the crystal's own cell, whose atoms were relaxed likewise, but on a k-mesh and with its symmetry kept. That widened the gap by 0.01 eV.", "At each structure's end our DFT code searched for a lower electronic state, with the net spin free. The atoms were held in that search, so it can miss a state that is lower only once they have moved. For the states that count it found none more than 0.03 eV lower.", "Last, this hybrid relaxed the defect straight from each supplied structure. At −1 that gave the state that counts, whose gain on relaxing is from there.", "With r²SCAN+rVV10, VASP also relaxed the states that are stable or nearly so in a larger supercell, of 96 atoms whose images lie 14.2 Å apart, and corrected them likewise. That changed their energies by −0.01 eV at +1, +0.01 eV at 0 and +0.15 eV at −1. In that cell they and the perfect crystal were last relaxed with four k-points in place of one, which by itself changed their energies by up to 0.01 eV. HSE06 wasn't run in that cell, and its energies at those charges are given the same changes. Any other charge takes the change of the nearest one that was repeated.", "As the Fermi level rises through the gap, the defect's charge goes from +1 to −1. (+1/−1) lies 0.94 eV above the valence-band top and 0.42 eV below the conduction-band bottom. It takes more than one electron at once (negative U), and there the charge 0 lies 0.28 eV higher.", "Counting from the valence-band top, the study from r²SCAN+rVV10's energies, in HSE06's gap of 1.36 eV on r²SCAN's structure, has (+1/−1) at 0.89 eV.", "The defect's own relaxation in HSE06 gained 0.03 eV at +3, 0.03 eV at +1, 0.04 eV at 0 and 0.03 eV at −1.", "The following capture's numbers are only for information, and aren't settled, since one of its two states isn't counted as stable. At a charge of 0 the defect can capture an electron from the conduction-band bottom, which frees 0.70 eV. The atoms then rearrange, by 27.8 amu^½ Å in mass-weighted distance, and give 0.77 eV to phonons, which is more than that, so it gives off no light. Of that relaxation, 0.06 eV is the correction for the cell's size, mostly for the ions' polarisation beyond it. The motion and its forces are only those within the cell. An atom moves by 1.5 Å or more, even to the nearest copy of the final structure. Any error in HSE06's gap passes into these energies. So this capture's relaxation may include a step from one well to another, which one pair of parabolas doesn't describe, and no phonon energy, Huang–Rhys factor, barrier or width is given. The two charges' structures weren't found in matching places and orientations, and copies that are alike in the crystal can differ in energy in this supercell at its one k-point. So the final state was relaxed again from its copy nearest the initial structure, and ended 0.16 eV higher. The relaxation above is to the state as first found, and is unsure by at least that difference, which is 21% of it. This capture is at the level (0/−1), 0.67 eV above the valence-band top and 0.70 eV below the conduction-band bottom. That isn't among the levels above, since the state at a charge of 0 misses being stable by 0.28 eV where it comes nearest. The guest has a host atom's site at a charge of −1 but not at 0, so the zero-phonon line and any relaxation energy include that rearrangement, which a capture may not bring about.", "At a charge of +3 and −1 at least one starting structure didn't settle, or moved atoms too far out for this cell, and is left out. Where Ag has a partly filled d or f shell, its levels are less sure, since its starting structures and spins come mostly from semilocal functionals, and a hybrid too can misplace such a shell."], "on DD-RSH-CAM": ["Our DFT code then relaxed the perfect cell and five of the defect's structures in DD-RSH-CAM, on the same lattice but without dispersion forces. The perfect cell's atoms moved by up to 0.01 Å, which gained 0.01 eV, and the defect's structures were given the same moves beforehand. The valence-band top and the gap of 1.31 eV are DD-RSH-CAM's by our DFT code for the crystal's own cell, whose atoms were relaxed likewise, but on a k-mesh and with its symmetry kept. That hardly changed the gap. DD-RSH-CAM's share of exact exchange falls from 100% at short range to 8% at long range, which is the inverse of the crystal's electronic permittivity, and is half way between at 0.4 Å.", "At each structure's end our DFT code searched for a lower electronic state, with the net spin free. The atoms were held in that search, so it can miss a state that is lower only once they have moved. For the states that count it found none more than 0.03 eV lower.", "Last, this hybrid relaxed the defect straight from each supplied structure. At −1 that gave the state that counts, whose gain on relaxing is from there.", "With r²SCAN+rVV10, VASP also relaxed the states that are stable or nearly so in a larger supercell, of 96 atoms whose images lie 14.2 Å apart, and corrected them likewise. That changed their energies by −0.01 eV at +1, +0.01 eV at 0 and +0.15 eV at −1. In that cell they and the perfect crystal were last relaxed with four k-points in place of one, which by itself changed their energies by up to 0.01 eV. DD-RSH-CAM wasn't run in that cell, and its energies at those charges are given the same changes. Any other charge takes the change of the nearest one that was repeated.", "As the Fermi level rises through the gap, the defect's charge goes from +1 to −1. (+1/−1) lies 0.92 eV above the valence-band top and 0.38 eV below the conduction-band bottom. It takes more than one electron at once (negative U), and there the charge 0 lies 0.28 eV higher.", "Counting from the valence-band top, the study from r²SCAN+rVV10's energies, in HSE06's gap of 1.4 eV, has (+1/−1) at 0.89 eV. That puts (+1/−1) 0.47 eV below HSE06's conduction-band bottom.", "The defect's own relaxation in DD-RSH-CAM gained 0.04 eV at +3, 0.04 eV at +1, 0.05 eV at 0 and 0.03 eV at −1.", "The following capture's numbers are only for information, and aren't settled, since one of its two states isn't counted as stable. At a charge of 0 the defect can capture an electron from the conduction-band bottom, which frees 0.66 eV. Its luminescence isn't settled, since too much of its relaxation depends on how the final state lies in the supercell, so these numbers are only for information. The atoms then rearrange, by 27.9 amu^½ Å in mass-weighted distance, and give 0.72 eV to phonons, which is more than that, so it gives off no light. Of that relaxation, 0.06 eV is the correction for the cell's size, mostly for the ions' polarisation beyond it. The motion and its forces are only those within the cell. An atom moves by 1.5 Å or more, even to the nearest copy of the final structure. Any error in DD-RSH-CAM's gap passes into these energies. So this capture's relaxation may include a step from one well to another, which one pair of parabolas doesn't describe, and no phonon energy, Huang–Rhys factor, barrier or width is given. The two charges' structures weren't found in matching places and orientations, and copies that are alike in the crystal can differ in energy in this supercell at its one k-point. So the final state was relaxed again from its copy nearest the initial structure, and ended 0.19 eV higher. The relaxation above is to the state as first found, and is unsure by at least that difference, which is 26% of it. This capture is at the level (0/−1), 0.64 eV above the valence-band top and 0.66 eV below the conduction-band bottom. That isn't among the levels above, since the state at a charge of 0 misses being stable by 0.28 eV where it comes nearest. In that state, with one unpaired electron, it has 3 Ge at 2.51 to 2.96 Å and 2 Se at 2.63 to 2.71 Å, and one Ge atom has moved 0.9 Å away from it. The guest has a host atom's site at a charge of −1 but not at 0, so the zero-phonon line and any relaxation energy include that rearrangement, which a capture may not bring about.", "At a charge of +3 and −1 at least one starting structure didn't settle, or moved atoms too far out for this cell, and is left out. Where Ag has a partly filled d or f shell, its levels are less sure, since its starting structures and spins come mostly from semilocal functionals, and a hybrid too can misplace such a shell."]}, "run_times": ["HSE06 single point, with a search for lower states, in our DFT code (48 atoms): 153 s on 8 vCPUs (AMD EPYC).", "HSE06 relaxation, with a search for lower states, in our DFT code, 5 runs (48 to 49 atoms): 280 to 994 s each on 8 vCPUs (AMD EPYC, Intel Xeon).", "HSE06 band edges of the host in our DFT code, 2 runs (8 atoms): 10 to 13 s each on 16 vCPUs (AMD EPYC).", "HSE06 relaxation of the host's own cell in our DFT code (8 atoms): 38 s on 8 vCPUs (Intel Xeon).", "DD-RSH-CAM single point, with a search for lower states, in our DFT code (48 atoms): 207 s on 8 vCPUs (AMD EPYC).", "DD-RSH-CAM relaxation, with a search for lower states, in our DFT code, 5 runs (48 to 49 atoms): 141 to 653 s each on 8 vCPUs (AMD EPYC, Intel Xeon).", "DD-RSH-CAM band edges of the host in our DFT code, 2 runs (8 atoms): 14 to 18 s each on 16 vCPUs (AMD EPYC).", "DD-RSH-CAM relaxation of the host's own cell in our DFT code (8 atoms): 96 s on 8 vCPUs (Intel Xeon).", "HSE06 relaxation, with a search for lower states, in our DFT code, 2 runs (49 atoms): 15 to 18 s each on one H100.", "HSE06 single point, with a search for lower states, in our DFT code (49 atoms): 16 s on one H100.", "DD-RSH-CAM relaxation, with a search for lower states, in our DFT code, 2 runs (49 atoms): 21 to 25 s each on one H100.", "DD-RSH-CAM single point, with a search for lower states, in our DFT code (49 atoms): 12 s on one H100.", "HSE06 single point of a reference in our DFT code (1 atoms): 9 s on 8 vCPUs (AMD EPYC).", "r²SCAN+rVV10 single point, with a search for lower states, in our DFT code, 3 runs (48 to 49 atoms): 36 to 86 s each on 8 vCPUs (AMD EPYC, AMD EPYC 9755, Intel Xeon).", "r²SCAN+rVV10 single point of a reference in our DFT code (1 atoms): 4 s on 8 vCPUs (AMD EPYC)."]}